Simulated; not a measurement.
{"formula": "Ni3PtGa3Al", "space_group": "R3", "property": "Bader charges", "method": {"name": "r²SCAN, with Bader's analysis of the density", "program": "our DFT code", "known_error": "In our tests on over 100 crystals, our DFT code's and VASP's mean charges of an element differed by 0.01 e in the median, and by about 0.3 e at most, in perchlorates, where our DFT code's match a calculation with all the electrons."}, "notes": ["A Bader charge is not an oxidation state: in a salt it's usually smaller, and in an alloy it also counts how the atoms share the space.", "Our own script averages the atoms' charges, and gives any maximum of the density on a bond between two like atoms of a non-metal or metalloid to those atoms.", "Electrons between the atoms, as in an electride, count as an atom's unless the density has a maximum there.", "The values leave out spin–orbit coupling."], "values": {"mean_charges_e": {"Ni": -0.57, "Pt": -1.43, "Ga": 0.43, "Al": 1.85}, "mean_basin_volumes_Å3": {"Ni": 13.6, "Pt": 20.3, "Ga": 11.9, "Al": 6.3}}, "structure": {"cell": {"a": 6.62, "c": 8.173}, "sites": [["Ni", "9b", 0.0248, 0.7638, 0], ["Pt", "3a", 0, 0, 0.5203], ["Ga", "9b", 0.1011, 0.4028, 0.4396], ["Al", "3a", 0, 0, 0.2174]], "relaxed_in": "r²SCAN", "starting_structure": "a calculated one, made by putting other elements into a structure from the Materials Project or the Crystallography Open Database and relaxing it with the learned potential PET-OMat"}, "ground_state": {"method": "r²SCAN", "program": "our DFT code", "energy_above_hull_meV_per_atom": 55, "magnetic_order": "none"}, "run_times": {"this_property": ["Our DFT code, r²SCAN single point with Bader charges (8 atoms, 864 k-points): 63 s on 4 vCPUs (AMD EPYC)."]}}